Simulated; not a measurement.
{"formula": "LaPtZn3", "space_group": "Cmcm", "property": "surface energy and work function", "of": {"face": "(0 0 1)", "terminations": ["LaPtZn, with 2 Zn at 1.65 Å beneath it as cut", "2 Zn, with LaPtZn at 1.65 Å beneath it as cut"]}, "method": {"name": "r²SCAN on a slab", "program": "dft", "known_error": "In our r²SCAN tests, work functions were 0.2 eV too low on average and up to 0.7 (37 faces of 16 crystals), and five elements' mean surface energies within 21% of measurement; compounds' are untested."}, "notes": ["The surface stress is rough: in our test on one face of a metal, it went from 0.8 to 1.9 N/m with the mesh and the thickness.", "The cut breaks 20.3 La–Zn (3.33 to 3.53 Å), 6.8 La–Pt (3.51 Å), 6.8 Pt–Zn (2.57 Å) and 6.8 Zn–Zn (2.55 Å) bonds per nm², for the two new faces together.", "The slab's two sides differ, so its energy and stress are their means, and any pair of numbers is in the order of the terminations.", "The slab is bare and stoichiometric. A learned potential (PET-OMat) chose its cut and starting positions, from which r²SCAN relaxed it, with its middle held. A reconstruction may have been missed, and no other thickness was tried.", "The values leave out spin–orbit coupling."], "structure": {"cell": {"a": 5.74, "b": 10.282, "c": 6.584}, "sites": [["La", "4c", 0, 0.2361, 0.25], ["Pt", "4c", 0, 0.6446, 0.25], ["Zn", "4c", 0, 0.8881, 0.25], ["Zn", "8e", 0.2736, 0, 0]], "relaxed_in": "r²SCAN", "starting_structure": "a calculated one from the Alexandria database", "slab": {"atoms": 30, "thickness_A": 19.8, "surface_cell": {"a": 5.74, "b": 5.89, "gamma": 119.2}}}, "values": {"mean_surface_energy_J_per_m2": 1.21, "work_function_eV": [3.42, 4.07], "mean_tensile_surface_stress_averaged_over_directions_N_per_m": 0.0, "outer_atoms_move_out_from_slab_middle_A": [{"La": -0.23, "Pt": -0.28, "Zn": 0.03}, {"Zn": -0.06}]}, "ground_state": {"method": "r²SCAN", "program": "dft", "energy_above_hull_meV_per_atom": 24, "magnetic_order": "none"}, "notes_on_the_results": {"notes": ["Another cut of this face gives 1.17 J/m²."]}, "run_times": {"this_property": ["The learned potential PET-OMat, first guess at the structure, which DFT may not use (10 atoms): 9 s on 4 vCPUs (Intel Xeon).", "The learned potential PET-OMat, screening and relaxations of candidate slabs, 3 runs (at most 112 atoms): from 67 s (1 face) to 5.8 min (13 faces) on 16 vCPUs (AMD EPYC), summing to 8.1 min.", "r²SCAN relaxation in a fixed cell, 5 runs (cell with vacuum): from 36 s (30 atoms, 49 k-points, 5 steps) to 9.3 min (60 atoms, 20 k-points, 9 steps) on 16 vCPUs, summing to 15 min.", "r²SCAN single point, 9 runs: from 14 s (10 atoms, 10×10×10 k-mesh) to 6.6 min (60 atoms, 60 k-points, cell with vacuum) on 16 vCPUs, summing to 17 min.", "Together these used 11 vCPU-hours.", "These runs were for 5 cuts of its faces together."]}}